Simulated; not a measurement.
{"formula": "Cs4Bi2CuCl12", "space_group": "C2/m", "property": "magnetic ordering temperature, exchange couplings and magnons", "method": {"name": "r²SCAN+U+rVV10 (U = 3 eV on Cu) fit to collinear orders' energies, with a classical Monte Carlo", "program": "The DFT code and UppASD 6.0.2", "known_error": "Our tests had too few crystals with such spins to give its error."}, "notes": ["The couplings are from the energies of collinear orders, with the relaxed crystal held. 8 runs were made, in cells of up to 38 atoms. The k-meshes have 16 points.", "Without a U, this fit gave KCuF₃ five times its measured temperature, so with spins on Cu its temperatures may be far too high.", "The Curie–Weiss temperature is much rougher than an ordering temperature, and can have the wrong sign where couplings compete.", "A coupling's neighbours are the number of such pairs that an atom of its first site has, on average.", "With the same couplings, quantum spins S would have mean-field and Curie–Weiss temperatures (S + 1)/S times as large as these classical ones.", "With a U the couplings and magnons may still be too strong. Classical spins order too low, which can hide that in the temperature.", "The values leave out spin–orbit coupling.", "The remaining notes are on the crystal's structure and ground state.", "In our tests on five chlorides and bromides, the gap in r²SCAN with a U was up to 1.5 eV too narrow.", "r²SCAN+U+rVV10 can choose the wrong magnetic order, or give one to a crystal that really has none.", "Where Cu is beyond divalent, the gap and the moments can be false: r²SCAN with a U gave both to LaCuO₃, whose films are paramagnetic metals (Wang et al., arXiv:2504.07369, 2025)."], "caution": "Some of these results are doubtful; see the notes after them.", "structure": {"cell": {"a": 13.065, "b": 7.298, "c": 13.069, "beta": 111.92}, "sites": [["Cs", "4i", 0.1231, 0, 0.3765], ["Cs", "4i", 0.3739, 0, 0.1266], ["Bi", "4i", 0.2502, 0, 0.7444], ["Cu", "2a", 0, 0, 0], ["Cl", "4i", 0.1271, 0, 0.8746], ["Cl", "4i", 0.3749, 0, 0.6264], ["Cl", "8j", 0.1113, 0.2253, 0.112], ["Cl", "8j", 0.1273, 0.2515, 0.6248]], "relaxed_in": "r²SCAN+U+rVV10 (U = 3 eV on Cu)", "starting_structure": "a guess, made by putting other elements into another crystal's structure, and relaxing or resizing it with learned potentials"}, "values": {"neel_temperature_K": null, "mean_field_temperature_K": 66, "curie_weiss_temperature_K": -65, "model_keeps_the_order": true, "magnon_bandwidth_meV": 35, "fastest_magnon_speed_km_per_s": 38, "mean_spins_with_what_they_induce_μB": {"Cu": 1.0}, "chief_couplings": [{"pair": "Cu–Cu", "distance_Å": 7.3, "neighbours": 2, "spins": "opposed", "J_meV": -8.6}, {"pair": "Cu–Cu", "distance_Å": 7.48, "neighbours": 4, "spins": "half opposed", "J_meV": 0.09}]}, "ground_state": {"method": "r²SCAN+U+rVV10", "program": "dft", "energy_above_hull_meV_per_atom": 2, "magnetic_order": "antiferromagnetic"}, "notes_on_the_results": {"notes": ["They are fitted to E = −Σ J e·e over pairs of unit vectors, so a positive J favours parallel spins. There are 3 couplings, out to 12.8 Å, which take in those of longer bonds. Of the couplings, 1 is too small to tell from none, and taken as none. The fit misses the energies by 0.09 meV per spin, where those energies span 17 meV per spin.", "All of one atom's couplings add up to: Cu +17.2 meV. In such a sum each counts as positive where it favours this order. In the model, parallel spins lie 17 meV per spin above this order, with the structure held.", "In the model this order is stable against every small turn, so no spiral, canting or other order lies lower.", "In a classical Monte Carlo (UppASD) it orders at 2.1 K, against 66 K in mean field. Its couplings of over a twentieth of the strongest join the spins only into chains. The Monte Carlo's figure then rests on what little holds the order together, and on the shape of the sample that was simulated, so it isn't given as a value. Whether and where the real crystal orders would also depend on quantum fluctuations and on the anisotropy, which is left out.", "The magnons are from linear spin-wave theory without anisotropy. The long waves' speed in the slowest direction couldn't be settled."]}, "run_times": {"this_property": ["r²SCAN+U+rVV10 single point, 8 runs (38 atoms, 16 k-points, spin-polarised): 11 to 46 s each on 16 vCPUs, summing to 3.9 min.", "UppASD, classical Heisenberg Monte Carlo temperature scan with the model's ground state and spin waves (2 spins and 6 couplings per cell, supercells of some thousands of spins): 25 s on 16 vCPUs (Intel Xeon).", "Together these used 69 vCPU-minutes."]}}